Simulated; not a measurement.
{"pair": "Kr–Hf", "atomic_numbers": [36, 72], "series": ["Short-range repulsion between Kr and another atom", "Short-range repulsion between Hf and another atom"], "about": "The energy of two neutral atoms as they're pushed together, over that of the separate atoms in the same method. It sets how an ion scatters and slows in plasma etching, sputtering and implantation. Each value is that of the lowest electronic state found with the nuclei at rest. A real collision can be too fast to stay in that state, and can eject electrons, and in a solid the neighbours change the last few eV.", "method": "All-electron calculations in PySCF, spin-unrestricted, with scalar relativity (spin-free X2C), Gaussian nuclei, density fitting and no spin–orbit coupling. The basis is Dyall's uncontracted all-electron triple-zeta one, to which we added even-tempered diffuse functions, and d and f functions in its gaps. It has no counterpoise correction. Of the functionals, r²SCAN is the main one, and only ωB97M-V has a term for dispersion.", "search": "At each distance r²SCAN searched the spins and the numbers of filled σ, π, δ and φ orbitals, in the like double-zeta basis, with real orbitals and the symmetry C2v. It moved one electron at a time, tried the neighbouring distances' configurations and orbitals, and tried opposite spins on the two atoms. The other methods ranked up to twelve of its configurations within 2 eV of its lowest, in that basis. Its own lowest few and each of theirs were then run in the triple-zeta basis, where each method gives its lowest. They all start from r²SCAN's orbitals, so they can miss a state that it puts higher or lacks, as where Hartree–Fock would part the two spins further, or slide into another of the same symmetry. No solution's stability was tested, so one may be a saddle point, and too high. For each free atom, up to eight within 2 eV were run in every method. A d-block atom was also run from every high-spin filling of its s and d orbitals, and of their hybrids. Under about 100 eV, Hartree–Fock then made a like search of its own for the pair, and gives the lower of its two results. MP2 and CCSD(T) weren't run on that search's states.", "correlated_methods": "CCSD(T) is unrestricted MP2 in the triple-zeta basis, plus the difference between CCSD(T) and MP2 in the double-zeta one, without its highest empty orbitals. For the pair it's the lowest over the configurations that are lowest in r²SCAN, ωB97M-V or MP2. A run with an amplitude over 0.6 has broken down, and isn't counted, for the pair or for an atom. CCSD(T) also needs the same Hartree–Fock determinant in both bases. So under 100 eV it isn't given where a jump in the difference between their MP2 correlation energies suggests otherwise, as at about 0.2% of points. MP2 and CCSD(T) correlate the outer 32 of the 108 electrons, and are given only at distances where a gap still lies between those and the rest. In MP2 tests of four heavy pairs that freeze shallow shells, that raised the repulsion by up to 4% at 20 to 110 eV, and by up to 16% at a few eV.", "formulas": "ZBL, Kr–C and Molière aren't calculations of this pair. They're the general screened Coulomb formulas that simulators of sputtering and implantation use, with the last two on Firsov's screening length, as in SDTrimSP's manual (Mutzke et al., report IPP 2019-02).", "numerical_checks": "A sample of 89 pairs was searched again, about twice as widely. Atoms with open d shells are the hardest to search, and there is one such atom in 39 of those pairs, and two in 14. Of the sample's 1845 distances, the second search was over 0.05 eV lower at 5 (at worst by 0.08 eV, for Mg–La at 2.2 Å, or 4% of its energy of 2.11 eV), and the first at 4 (at worst by 0.12 eV, for Br–Zr at 2 Å, or 7.1% of its energy of -1.67 eV). At 24 test geometries of 12 pairs, a much finer grid, exact integrals on the same density, and dropping fewer nearly dependent functions each moved r²SCAN's repulsion by at most 0.004 eV, and at most 0.7%.", "lab_check": "This sort of pair hasn't been checked against measurements, which we have only for pairs of noble gases. Pairs of noble gases missed our check against 26 curves of 14 pairs, which were fitted to the scattering of fast beams between 1954 and 1974, and mostly come from one review (Leonas, Sov. Phys. Usp. 15, 266 (1973)). At the middles of those curves, from 0.4 to 78 eV, r²SCAN's closest approach is off by a mean 5.4% (the mark was 5%, the signed mean is +3.7% and the worst 13%), CCSD(T)'s by 5.4% and the ZBL formula's by 9.7%. In its changes between pairs, of a mean 0.61 Å, r²SCAN is off by 21% (the mark was a third), with the right sign in 219 of the 222 over 0.1 Å.", "doubts": ["All the methods lack spin–orbit coupling, which is strong in Hf. In rough tests of six pairs with W, Pt, Pb or Bi (smeared r²SCAN without spin, in the double-zeta basis), it raised the repulsion by 8 to 48% at 2 to 5 eV, and moved it by up to 5% near 35 eV, and by at most 0.6% over 200 eV. So the last few eV are probably too low, and the free atom's spin needn't be the real one's."], "free_atoms_in_r²SCAN": {"Kr": {"spin": 0, "highest_filled_level_eV": -9.65}, "Hf": {"spin": 2, "highest_filled_level_eV": -3.78}}, "energies_eV": [{"distance_Å": 0.35, "r²SCAN": 8854.1, "LDA": 8835.6, "PBE0": 8848.5, "ωB97M-V": 8853.6, "Hartree–Fock": 8853.0, "ZBL": 9813.8, "Kr–C": 8925.7, "Molière": 10138.8}, {"distance_Å": 0.4, "r²SCAN": 6038.2, "LDA": 6023.3, "PBE0": 6034.6, "ωB97M-V": 6039.0, "Hartree–Fock": 6039.0, "ZBL": 6760.8, "Kr–C": 6097.7, "Molière": 7244.8}, {"distance_Å": 0.45, "r²SCAN": 4256.8, "LDA": 4244.6, "PBE0": 4254.4, "ωB97M-V": 4258.4, "Hartree–Fock": 4259.5, "ZBL": 4789.4, "Kr–C": 4278.2, "Molière": 5286.9}, {"distance_Å": 0.5, "r²SCAN": 3060.9, "LDA": 3050.3, "PBE0": 3059.4, "ωB97M-V": 3062.7, "Hartree–Fock": 3065.8, "ZBL": 3470.4, "Kr–C": 3068.6, "Molière": 3918.2}, {"distance_Å": 0.6, "r²SCAN": 1605.2, "LDA": 1597.7, "PBE0": 1604.3, "ωB97M-V": 1606.6, "Hartree–Fock": 1608.0, "MP2": 1606.2, "CCSD(T)": 1607.7, "ZBL": 1920.4, "Kr–C": 1663.8, "Molière": 2223.9}, {"distance_Å": 0.7, "r²SCAN": 897.4, "LDA": 891.7, "PBE0": 897.1, "ωB97M-V": 898.9, "Hartree–Fock": 900.4, "MP2": 896.9, "CCSD(T)": 898.6, "ZBL": 1120.2, "Kr–C": 951.4, "Molière": 1301.5}, {"distance_Å": 0.8, "r²SCAN": 537.0, "LDA": 532.0, "PBE0": 537.0, "ωB97M-V": 538.6, "Hartree–Fock": 541.2, "MP2": 536.4, "CCSD(T)": 538.2, "ZBL": 679.6, "Kr–C": 565.2, "Molière": 778.1}, {"distance_Å": 0.9, "r²SCAN": 335.4, "LDA": 330.9, "PBE0": 335.5, "ωB97M-V": 336.9, "Hartree–Fock": 340.7, "MP2": 334.7, "CCSD(T)": 336.7, "ZBL": 425.3, "Kr–C": 345.2, "Molière": 472.7}, {"distance_Å": 1.0, "r²SCAN": 215.1, "LDA": 211.1, "PBE0": 215.3, "ωB97M-V": 216.5, "Hartree–Fock": 221.0, "MP2": 214.1, "CCSD(T)": 216.3, "ZBL": 273.2, "Kr–C": 215.2, "Molière": 290.8}, {"distance_Å": 1.1, "r²SCAN": 141.9, "LDA": 138.7, "PBE0": 142.4, "ωB97M-V": 143.6, "Hartree–Fock": 147.8, "MP2": 141.0, "CCSD(T)": 143.3, "ZBL": 179.5, "Kr–C": 136.2, "Molière": 180.7}, {"distance_Å": 1.2, "r²SCAN": 94.89, "LDA": 92.04, "PBE0": 95.4, "ωB97M-V": 96.35, "Hartree–Fock": 100.5, "MP2": 94.29, "CCSD(T)": 96.24, "ZBL": 120.4, "Kr–C": 87.25, "Molière": 113.2}, {"distance_Å": 1.3, "r²SCAN": 63.79, "LDA": 61.34, "PBE0": 64.27, "ωB97M-V": 65.07, "Hartree–Fock": 69.02, "MP2": 63.32, "CCSD(T)": 65.06, "ZBL": 82.26, "Kr–C": 56.39, "Molière": 71.42}, {"distance_Å": 1.4, "r²SCAN": 43.45, "LDA": 41.32, "PBE0": 43.88, "ωB97M-V": 44.56, "Hartree–Fock": 48.1, "MP2": 43.14, "CCSD(T)": 44.63, "ZBL": 57.16, "Kr–C": 36.72, "Molière": 45.33}, {"distance_Å": 1.5, "r²SCAN": 29.86, "LDA": 28.0, "PBE0": 30.23, "ωB97M-V": 30.81, "Hartree–Fock": 33.94, "MP2": 29.69, "CCSD(T)": 30.93, "ZBL": 40.32, "Kr–C": 24.05, "Molière": 28.92}, {"distance_Å": 1.6, "r²SCAN": 20.64, "LDA": 19.01, "PBE0": 20.97, "ωB97M-V": 21.44, "Hartree–Fock": 24.1, "MP2": 20.66, "CCSD(T)": 21.58, "ZBL": 28.85, "Kr–C": 15.83, "Molière": 18.53}, {"distance_Å": 1.8, "r²SCAN": 9.915, "LDA": 8.697, "PBE0": 10.08, "ωB97M-V": 10.45, "Hartree–Fock": 12.3, "MP2": 10.02, "CCSD(T)": 10.59, "ZBL": 15.3, "Kr–C": 6.945, "Molière": 7.696}, {"distance_Å": 2.0, "r²SCAN": 4.732, "LDA": 3.843, "PBE0": 4.869, "ωB97M-V": 5.112, "Hartree–Fock": 6.421, "MP2": 4.837, "CCSD(T)": 5.174, "ZBL": 8.436, "Kr–C": 3.086, "Molière": 3.236}, {"distance_Å": 2.2, "r²SCAN": 2.302, "LDA": 1.611, "PBE0": 2.413, "ωB97M-V": 2.558, "Hartree–Fock": 3.489, "MP2": 2.391, "CCSD(T)": 2.57, "ZBL": 4.792, "Kr–C": 1.386, "Molière": 1.374}, {"distance_Å": 2.4, "r²SCAN": 1.173, "LDA": 0.592, "PBE0": 1.209, "ωB97M-V": 1.281, "Hartree–Fock": 2.019, "MP2": 1.25, "CCSD(T)": 1.347, "ZBL": 2.784, "Kr–C": 0.628, "Molière": 0.589}, {"distance_Å": 2.6, "r²SCAN": 0.632, "LDA": 0.165, "PBE0": 0.648, "ωB97M-V": 0.675, "Hartree–Fock": 1.265, "MP2": 0.674, "CCSD(T)": 0.732, "ZBL": 1.645, "Kr–C": 0.286, "Molière": 0.254}, {"distance_Å": 2.8, "r²SCAN": 0.345, "LDA": -0.003, "PBE0": 0.38, "ωB97M-V": 0.38, "Hartree–Fock": 0.851, "MP2": 0.395, "CCSD(T)": 0.435, "ZBL": 0.984, "Kr–C": 0.131, "Molière": 0.11}, {"distance_Å": 3.0, "r²SCAN": 0.199, "LDA": -0.063, "PBE0": 0.243, "ωB97M-V": 0.227, "Hartree–Fock": 0.595, "MP2": 0.249, "CCSD(T)": 0.28, "ZBL": 0.594, "Kr–C": 0.061, "Molière": 0.048}, {"distance_Å": 3.25, "r²SCAN": 0.109, "LDA": -0.077, "PBE0": 0.148, "ωB97M-V": 0.126, "Hartree–Fock": 0.386, "MP2": 0.138, "CCSD(T)": 0.15, "ZBL": 0.32, "Kr–C": 0.023, "Molière": 0.017}, {"distance_Å": 3.5, "r²SCAN": 0.068, "LDA": -0.076, "PBE0": 0.074, "ωB97M-V": 0.058, "Hartree–Fock": 0.248, "MP2": 0.055, "CCSD(T)": 0.071, "ZBL": 0.174, "Kr–C": 0.009, "Molière": 0.006}], "closest_approach": {"about": "The turning point of a head-on collision with that energy in the centre-of-mass frame, by interpolating each method's energies.", "values": [{"energy_eV": 1, "distance_Å": {"r²SCAN": 2.45, "LDA": 2.299, "PBE0": 2.458, "ωB97M-V": 2.475, "Hartree–Fock": 2.715, "MP2": 2.47, "CCSD(T)": 2.495, "ZBL": 2.794, "Kr–C": 2.282, "Molière": 2.275}, "formulas'_errors_in_%_of_r²SCAN's_distance": {"ZBL": 14.0, "Kr–C": -6.9, "Molière": -7.2}, "of_the_methods_but_Hartree–Fock": {"spread_in_%_of_r²SCAN's_distance": 8.0, "against_ZBL": "all stop the atoms closer together"}}, {"energy_eV": 3, "distance_Å": {"r²SCAN": 2.125, "LDA": 2.059, "PBE0": 2.137, "ωB97M-V": 2.154, "Hartree–Fock": 2.253, "MP2": 2.134, "CCSD(T)": 2.155, "ZBL": 2.372, "Kr–C": 2.007, "Molière": 2.018}, "formulas'_errors_in_%_of_r²SCAN's_distance": {"ZBL": 11.6, "Kr–C": -5.6, "Molière": -5.1}, "of_the_methods_but_Hartree–Fock": {"spread_in_%_of_r²SCAN's_distance": 4.5, "against_ZBL": "all stop the atoms closer together"}}, {"energy_eV": 10, "distance_Å": {"r²SCAN": 1.798, "LDA": 1.765, "PBE0": 1.802, "ωB97M-V": 1.812, "Hartree–Fock": 1.863, "MP2": 1.801, "CCSD(T)": 1.816, "ZBL": 1.942, "Kr–C": 1.711, "Molière": 1.74}, "formulas'_errors_in_%_of_r²SCAN's_distance": {"ZBL": 8.0, "Kr–C": -4.8, "Molière": -3.2}, "of_the_methods_but_Hartree–Fock": {"spread_in_%_of_r²SCAN's_distance": 2.9, "against_ZBL": "all stop the atoms closer together"}}, {"energy_eV": 30, "distance_Å": {"r²SCAN": 1.499, "LDA": 1.482, "PBE0": 1.502, "ωB97M-V": 1.507, "Hartree–Fock": 1.536, "MP2": 1.497, "CCSD(T)": 1.508, "ZBL": 1.588, "Kr–C": 1.448, "Molière": 1.492}, "formulas'_errors_in_%_of_r²SCAN's_distance": {"ZBL": 6.0, "Kr–C": -3.4, "Molière": -0.5}, "of_the_methods_but_Hartree–Fock": {"spread_in_%_of_r²SCAN's_distance": 1.7, "against_ZBL": "all stop the atoms closer together"}}, {"energy_eV": 100, "distance_Å": {"r²SCAN": 1.187, "LDA": 1.18, "PBE0": 1.188, "ωB97M-V": 1.191, "Hartree–Fock": 1.201, "MP2": 1.185, "CCSD(T)": 1.19, "ZBL": 1.248, "Kr–C": 1.169, "Molière": 1.227}, "formulas'_errors_in_%_of_r²SCAN's_distance": {"ZBL": 5.2, "Kr–C": -1.5, "Molière": 3.4}, "of_the_methods_but_Hartree–Fock": {"spread_in_%_of_r²SCAN's_distance": 0.9, "against_ZBL": "all stop the atoms closer together"}}, {"energy_eV": 300, "distance_Å": {"r²SCAN": 0.925, "LDA": 0.921, "PBE0": 0.925, "ωB97M-V": 0.926, "Hartree–Fock": 0.929, "MP2": 0.924, "CCSD(T)": 0.925, "ZBL": 0.978, "Kr–C": 0.929, "Molière": 0.994}, "formulas'_errors_in_%_of_r²SCAN's_distance": {"ZBL": 5.8, "Kr–C": 0.5, "Molière": 7.5}, "of_the_methods_but_Hartree–Fock": {"spread_in_%_of_r²SCAN's_distance": 0.5, "against_ZBL": "all stop the atoms closer together"}}, {"energy_eV": 1000, "distance_Å": {"r²SCAN": 0.68, "LDA": 0.679, "PBE0": 0.68, "ωB97M-V": 0.681, "Hartree–Fock": 0.681, "MP2": 0.68, "CCSD(T)": 0.681, "ZBL": 0.722, "Kr–C": 0.691, "Molière": 0.751}, "formulas'_errors_in_%_of_r²SCAN's_distance": {"ZBL": 6.1, "Kr–C": 1.5, "Molière": 10.3}, "of_the_methods_but_Hartree–Fock": {"spread_in_%_of_r²SCAN's_distance": 0.2, "against_ZBL": "all stop the atoms closer together"}}, {"energy_eV": 3000, "distance_Å": {"r²SCAN": 0.503, "LDA": 0.503, "PBE0": 0.503, "ωB97M-V": 0.503, "Hartree–Fock": 0.503, "ZBL": 0.524, "Kr–C": 0.504, "Molière": 0.546}, "formulas'_errors_in_%_of_r²SCAN's_distance": {"ZBL": 4.1, "Kr–C": 0.1, "Molière": 8.6}, "of_the_methods_but_Hartree–Fock": {"spread_in_%_of_r²SCAN's_distance": 0.1, "against_ZBL": "all stop the atoms closer together"}}]}, "momentum_transfer_cross_section": {"about": "The classical scattering integral of 1 − cos θ over the impact area, at that energy in the centre-of-mass frame, by our own quadrature. A calculated curve counts only where it's positive, so the pair's attraction is left out. The nuclear stopping is the energy that the moving atom loses to one at rest, integrated over the impact area, and so is that area times half its loss in a head-on collision. It's for the elements' mean masses, and leaves out electronic stopping.", "values": [{"energy_eV": 100, "area_Å²": {"r²SCAN": 5.1, "LDA": 5.04, "PBE0": 5.12, "ωB97M-V": 5.14, "Hartree–Fock": 5.26, "MP2": 5.09, "CCSD(T)": 5.14, "ZBL": 5.64, "Kr–C": 4.88, "Molière": 5.31}, "formulas'_errors_in_%_of_r²SCAN's_area": {"ZBL": 10.6, "Kr–C": -4.3, "Molière": 4.0}, "nuclear_stopping": {"Kr on Hf": {"energy_in_the_laboratory_eV": 147, "eV_Å²": {"r²SCAN": 326.0, "ZBL": 361.0}}, "Hf on Kr": {"energy_in_the_laboratory_eV": 313, "eV_Å²": {"r²SCAN": 695.0, "ZBL": 768.0}}}}, {"energy_eV": 300, "area_Å²": {"r²SCAN": 3.18, "LDA": 3.16, "PBE0": 3.19, "ωB97M-V": 3.2, "Hartree–Fock": 3.23, "MP2": 3.18, "CCSD(T)": 3.19, "ZBL": 3.54, "Kr–C": 3.17, "Molière": 3.57}, "formulas'_errors_in_%_of_r²SCAN's_area": {"ZBL": 11.0, "Kr–C": -0.4, "Molière": 12.2}, "nuclear_stopping": {"Kr on Hf": {"energy_in_the_laboratory_eV": 441, "eV_Å²": {"r²SCAN": 610.0, "ZBL": 678.0}}, "Hf on Kr": {"energy_in_the_laboratory_eV": 939, "eV_Å²": {"r²SCAN": 1300.0, "ZBL": 1440.0}}}}, {"energy_eV": 1000, "area_Å²": {"r²SCAN": 1.76, "LDA": 1.76, "PBE0": 1.76, "ωB97M-V": 1.77, "Hartree–Fock": 1.77, "MP2": 1.76, "CCSD(T)": 1.77, "ZBL": 1.99, "Kr–C": 1.82, "Molière": 2.12}, "formulas'_errors_in_%_of_r²SCAN's_area": {"ZBL": 12.6, "Kr–C": 2.9, "Molière": 20.4}, "nuclear_stopping": {"Kr on Hf": {"energy_in_the_laboratory_eV": 1469, "eV_Å²": {"r²SCAN": 1130.0, "ZBL": 1270.0}}, "Hf on Kr": {"energy_in_the_laboratory_eV": 3130, "eV_Å²": {"r²SCAN": 2400.0, "ZBL": 2700.0}}}}, {"energy_eV": 3000, "area_Å²": {"r²SCAN": 0.982, "LDA": 0.98, "PBE0": 0.982, "ωB97M-V": 0.983, "Hartree–Fock": 0.983, "ZBL": 1.09, "Kr–C": 1.0, "Molière": 1.19}, "formulas'_errors_in_%_of_r²SCAN's_area": {"ZBL": 10.5, "Kr–C": 1.9, "Molière": 20.9}, "nuclear_stopping": {"Kr on Hf": {"energy_in_the_laboratory_eV": 4408, "eV_Å²": {"r²SCAN": 1880.0, "ZBL": 2080.0}}, "Hf on Kr": {"energy_in_the_laboratory_eV": 9390, "eV_Å²": {"r²SCAN": 4010.0, "ZBL": 4430.0}}}}]}, "electronic_states": {"about": "In r²SCAN. The screening is the energy as a share of the bare nuclei's repulsion. The spin is the excess of electrons with one spin over those with the other, or 2S. Where S² is well over S(S + 1), the determinant mixes several spin states, and its spin needn't be the true ground state's. Other methods' spins are given where their lowest configuration's differs. A dipole is positive if the second atom's end is. The next configuration's energy is over the lowest's, and is given only where one that was run lies within 1 eV. It has to differ in its numbers of σ, π, δ or φ electrons, or of doubly filled orbitals.", "values": [{"distance_Å": 0.35, "screening": 0.083, "electrons": "40 σ, 44 π, 20 δ, 4 φ", "spin": 0, "S²": 0.0, "highest_filled_level_eV": -2.89, "dipole_D": -0.37, "next_configuration_eV": 0.99, "starts_tried": 8}, {"distance_Å": 0.4, "screening": 0.0647, "electrons": "40 σ, 44 π, 20 δ, 4 φ", "spin": 0, "S²": 0.0, "highest_filled_level_eV": -2.8, "dipole_D": 2.06, "spin_in_other_methods": {"Hartree–Fock": 2}, "next_configuration_eV": 0.16, "starts_tried": 13}, {"distance_Å": 0.45, "screening": 0.0513, "electrons": "39 σ, 45 π, 20 δ, 4 φ", "spin": 2, "S²": 2.01, "highest_filled_level_eV": -3.09, "dipole_D": 2.07, "next_configuration_eV": 0.38, "starts_tried": 12}, {"distance_Å": 0.5, "screening": 0.041, "electrons": "40 σ, 44 π, 20 δ, 4 φ", "spin": 0, "S²": 0.07, "highest_filled_level_eV": -3.2, "dipole_D": -1.48, "spin_in_other_methods": {"Hartree–Fock": 2}, "next_configuration_eV": 0.03, "starts_tried": 11}, {"distance_Å": 0.6, "screening": 0.0258, "electrons": "40 σ, 44 π, 20 δ, 4 φ", "spin": 0, "S²": 0.0, "highest_filled_level_eV": -3.71, "dipole_D": -4.27, "next_configuration_eV": 0.9, "starts_tried": 9}, {"distance_Å": 0.7, "screening": 0.0168, "electrons": "40 σ, 44 π, 20 δ, 4 φ", "spin": 0, "S²": 0.0, "highest_filled_level_eV": -3.76, "dipole_D": -4.19, "next_configuration_eV": 0.84, "starts_tried": 8}, {"distance_Å": 0.8, "screening": 0.0115, "electrons": "40 σ, 44 π, 20 δ, 4 φ", "spin": 0, "S²": 0.0, "highest_filled_level_eV": -3.93, "dipole_D": -3.48, "starts_tried": 8}, {"distance_Å": 0.9, "screening": 0.00809, "electrons": "40 σ, 44 π, 20 δ, 4 φ", "spin": 0, "S²": 0.0, "highest_filled_level_eV": -4.14, "dipole_D": -2.58, "starts_tried": 13}, {"distance_Å": 1.0, "screening": 0.00576, "electrons": "40 σ, 44 π, 20 δ, 4 φ", "spin": 0, "S²": 0.0, "highest_filled_level_eV": -4.34, "dipole_D": -1.8, "starts_tried": 16}, {"distance_Å": 1.1, "screening": 0.00418, "electrons": "41 σ, 44 π, 19 δ, 4 φ", "spin": 2, "S²": 2.01, "highest_filled_level_eV": -4.07, "dipole_D": -1.74, "spin_in_other_methods": {"LDA": 0, "ωB97M-V": 0, "MP2": 0, "CCSD(T)": 0}, "next_configuration_eV": 0.38, "starts_tried": 21}, {"distance_Å": 1.2, "screening": 0.00305, "electrons": "42 σ, 44 π, 18 δ, 4 φ", "spin": 0, "S²": 1.01, "highest_filled_level_eV": -4.15, "dipole_D": -0.64, "spin_in_other_methods": {"LDA": 2, "PBE0": 2, "ωB97M-V": 2, "Hartree–Fock": 4, "MP2": 2, "CCSD(T)": 2}, "next_configuration_eV": 0.51, "starts_tried": 21}, {"distance_Å": 1.3, "screening": 0.00222, "electrons": "42 σ, 44 π, 18 δ, 4 φ", "spin": 0, "S²": 1.01, "highest_filled_level_eV": -3.75, "dipole_D": -0.32, "spin_in_other_methods": {"LDA": 2, "PBE0": 2, "ωB97M-V": 2, "Hartree–Fock": 2, "MP2": 2, "CCSD(T)": 2}, "next_configuration_eV": 0.67, "starts_tried": 18}, {"distance_Å": 1.4, "screening": 0.00163, "electrons": "42 σ, 44 π, 18 δ, 4 φ", "spin": 0, "S²": 1.01, "highest_filled_level_eV": -3.21, "dipole_D": -0.24, "spin_in_other_methods": {"LDA": 2, "PBE0": 2, "ωB97M-V": 2, "Hartree–Fock": 2, "MP2": 2, "CCSD(T)": 2}, "next_configuration_eV": 0.65, "starts_tried": 18}, {"distance_Å": 1.5, "screening": 0.0012, "electrons": "42 σ, 44 π, 18 δ, 4 φ", "spin": 0, "S²": 1.01, "highest_filled_level_eV": -2.92, "dipole_D": -0.37, "spin_in_other_methods": {"LDA": 2, "PBE0": 2, "ωB97M-V": 2, "Hartree–Fock": 2, "MP2": 2, "CCSD(T)": 2}, "next_configuration_eV": 0.45, "starts_tried": 17}, {"distance_Å": 1.6, "screening": 0.000885, "electrons": "42 σ, 44 π, 18 δ, 4 φ", "spin": 0, "S²": 1.01, "highest_filled_level_eV": -2.75, "dipole_D": -0.66, "spin_in_other_methods": {"LDA": 2, "PBE0": 2, "ωB97M-V": 2, "Hartree–Fock": 2, "MP2": 2, "CCSD(T)": 2}, "next_configuration_eV": 0.22, "starts_tried": 17}, {"distance_Å": 1.8, "screening": 0.000478, "electrons": "42 σ, 45 π, 17 δ, 4 φ", "spin": 2, "S²": 2.22, "highest_filled_level_eV": -2.86, "dipole_D": -1.91, "next_configuration_eV": 0.12, "starts_tried": 20}, {"distance_Å": 2.0, "screening": 0.000254, "electrons": "42 σ, 45 π, 17 δ, 4 φ", "spin": 2, "S²": 2.22, "highest_filled_level_eV": -2.97, "dipole_D": -2.52, "next_configuration_eV": 0.29, "starts_tried": 20}, {"distance_Å": 2.2, "screening": 0.000136, "electrons": "42 σ, 45 π, 17 δ, 4 φ", "spin": 2, "S²": 2.23, "highest_filled_level_eV": -2.98, "dipole_D": -2.94, "next_configuration_eV": 0.15, "starts_tried": 21}, {"distance_Å": 2.4, "screening": 7.54e-05, "electrons": "42 σ, 45 π, 17 δ, 4 φ", "spin": 2, "S²": 2.22, "highest_filled_level_eV": -3.05, "dipole_D": -3.08, "next_configuration_eV": 0.05, "starts_tried": 20}, {"distance_Å": 2.6, "screening": 4.41e-05, "electrons": "42 σ, 46 π, 16 δ, 4 φ", "spin": 2, "S²": 2.1, "highest_filled_level_eV": -3.38, "dipole_D": -2.45, "next_configuration_eV": 0.01, "starts_tried": 21}, {"distance_Å": 2.8, "screening": 2.59e-05, "electrons": "42 σ, 46 π, 16 δ, 4 φ", "spin": 2, "S²": 2.11, "highest_filled_level_eV": -3.46, "dipole_D": -2.06, "next_configuration_eV": 0.04, "starts_tried": 21}, {"distance_Å": 3.0, "screening": 1.6e-05, "electrons": "42 σ, 46 π, 16 δ, 4 φ", "spin": 2, "S²": 2.11, "highest_filled_level_eV": -3.52, "dipole_D": -1.64, "next_configuration_eV": 0.04, "starts_tried": 19}, {"distance_Å": 3.25, "screening": 9.53e-06, "electrons": "42 σ, 46 π, 16 δ, 4 φ", "spin": 2, "S²": 2.12, "highest_filled_level_eV": -3.57, "dipole_D": -1.16, "next_configuration_eV": 0.02, "starts_tried": 21}, {"distance_Å": 3.5, "screening": 6.4e-06, "electrons": "42 σ, 46 π, 16 δ, 4 φ", "spin": 2, "S²": 2.12, "highest_filled_level_eV": -3.61, "dipole_D": -0.77, "next_configuration_eV": 0.0, "starts_tried": 20}]}, "convergence_with_the_basis": [{"distance_Å": 0.5, "r²SCAN_eV": {"double_zeta": 3089.1, "triple_zeta": 3060.9, "quadruple_zeta": 3057.1}, "triple_over_quadruple_in_%": 0.1}, {"distance_Å": 0.9, "r²SCAN_eV": {"double_zeta": 339.1, "triple_zeta": 335.4, "quadruple_zeta": 333.5}, "triple_over_quadruple_in_%": 0.6}, {"distance_Å": 1.5, "r²SCAN_eV": {"double_zeta": 30.11, "triple_zeta": 29.86, "quadruple_zeta": 29.56}, "triple_over_quadruple_in_%": 1.0}, {"distance_Å": 2.2, "r²SCAN_eV": {"double_zeta": 2.33, "triple_zeta": 2.302, "quadruple_zeta": 2.281}, "triple_over_quadruple_in_%": 0.9}], "against_VASP": {"about": "How close VASP's PAW files can come. These are other runs than those above: r²SCAN without spin and with Fermi smearing of 0.3 eV, for the pair and its atoms, so that both codes treat spin and occupations alike. The values are free energies. VASP had its PBE-made files, a cubic box of 11 Å and the stated cutoff. Its error is against PySCF with all electrons, and includes those of its frozen cores, its overlapping spheres, its cutoff and its box, and that of PySCF's basis. The box's reached 3.5% in tests with Cs, at 3 eV. VASP's error is given as a percentage only where the all-electron repulsion is over 3 eV. A null is a run that didn't converge or finish, as VASP's may not where its spheres overlap far.", "values": [{"distance_Å": 1.1, "all_electrons_eV": 141.6, "VASP_eV": {"Kr and Hf at 400 eV": 90.97, "Kr and Hf_pv at 400 eV": 119.4, "Kr_GW and Hf_sv_GW at 900 eV": 138.1}, "error_in_%": {"Kr and Hf at 400 eV": -35.8, "Kr and Hf_pv at 400 eV": -15.7, "Kr_GW and Hf_sv_GW at 900 eV": -2.5}}, {"distance_Å": 1.2, "all_electrons_eV": 94.73, "VASP_eV": {"Kr and Hf at 400 eV": 70.77, "Kr and Hf_pv at 400 eV": 86.65, "Kr_GW and Hf_sv_GW at 900 eV": 95.48}, "error_in_%": {"Kr and Hf at 400 eV": -25.3, "Kr and Hf_pv at 400 eV": -8.5, "Kr_GW and Hf_sv_GW at 900 eV": 0.8}}, {"distance_Å": 1.3, "all_electrons_eV": 63.7, "VASP_eV": {"Kr and Hf at 400 eV": 53.41, "Kr and Hf_pv at 400 eV": 61.72, "Kr_GW and Hf_sv_GW at 900 eV": 65.35}, "error_in_%": {"Kr and Hf at 400 eV": -16.1, "Kr and Hf_pv at 400 eV": -3.1, "Kr_GW and Hf_sv_GW at 900 eV": 2.6}}, {"distance_Å": 1.4, "all_electrons_eV": 43.31, "VASP_eV": {"Kr and Hf at 400 eV": 39.18, "Kr and Hf_pv at 400 eV": 43.46, "Kr_GW and Hf_sv_GW at 900 eV": 44.67}, "error_in_%": {"Kr and Hf at 400 eV": -9.5, "Kr and Hf_pv at 400 eV": 0.4, "Kr_GW and Hf_sv_GW at 900 eV": 3.1}}, {"distance_Å": 1.5, "all_electrons_eV": 29.64, "VASP_eV": {"Kr and Hf at 400 eV": 28.06, "Kr and Hf_pv at 400 eV": 30.23, "Kr_GW and Hf_sv_GW at 900 eV": 30.53}, "error_in_%": {"Kr and Hf at 400 eV": -5.3, "Kr and Hf_pv at 400 eV": 2.0, "Kr_GW and Hf_sv_GW at 900 eV": 3.0}}, {"distance_Å": 1.6, "all_electrons_eV": 20.32, "VASP_eV": {"Kr and Hf at 400 eV": 19.74, "Kr and Hf_pv at 400 eV": 20.78, "Kr_GW and Hf_sv_GW at 900 eV": 20.86}, "error_in_%": {"Kr and Hf at 400 eV": -2.9, "Kr and Hf_pv at 400 eV": 2.2, "Kr_GW and Hf_sv_GW at 900 eV": 2.6}}, {"distance_Å": 1.8, "all_electrons_eV": 9.539, "VASP_eV": {"Kr and Hf at 400 eV": 9.473, "Kr and Hf_pv at 400 eV": 9.62, "Kr_GW and Hf_sv_GW at 900 eV": 9.706}, "error_in_%": {"Kr and Hf at 400 eV": -0.7, "Kr and Hf_pv at 400 eV": 0.8, "Kr_GW and Hf_sv_GW at 900 eV": 1.7}}, {"distance_Å": 2.0, "all_electrons_eV": 4.46, "VASP_eV": {"Kr and Hf at 400 eV": 4.424, "Kr and Hf_pv at 400 eV": 4.427, "Kr_GW and Hf_sv_GW at 900 eV": 4.472}, "error_in_%": {"Kr and Hf at 400 eV": -0.8, "Kr and Hf_pv at 400 eV": -0.8, "Kr_GW and Hf_sv_GW at 900 eV": 0.3}}, {"distance_Å": 2.2, "all_electrons_eV": 2.104, "VASP_eV": {"Kr and Hf at 400 eV": 2.062, "Kr and Hf_pv at 400 eV": 2.062, "Kr_GW and Hf_sv_GW at 900 eV": 2.066}}, {"distance_Å": 2.4, "all_electrons_eV": 1.029, "VASP_eV": {"Kr and Hf at 400 eV": 0.987, "Kr and Hf_pv at 400 eV": 1.0, "Kr_GW and Hf_sv_GW at 900 eV": 0.99}}]}, "run_times": ["a free atom's levels in PySCF, in r²SCAN and then Hartree–Fock, to choose its frozen core, 2 runs (1 atoms): 3 to 20 s each on 16 vCPUs (AMD EPYC, Intel Xeon).", "all-electron runs of a free atom in PySCF: a search of its configurations in r²SCAN, and then LDA, PBE0, ωB97M-V, Hartree–Fock, MP2 and CCSD(T), 2 runs (1 atoms): 44 to 657 s each on 16 vCPUs (AMD EPYC, Intel Xeon).", "all-electron runs of the pair at each distance in PySCF: a search of its configurations in r²SCAN, and then LDA, PBE0, ωB97M-V, Hartree–Fock, MP2 and CCSD(T) (2 atoms): 12,659 s on 32 vCPUs (AMD EPYC).", "a search of the pair's configurations, in all-electron Hartree–Fock in PySCF (2 atoms): 4,368 s on 32 vCPUs (AMD EPYC).", "all-electron runs of a free atom in PySCF, from each high-spin filling of its s and d orbitals: r²SCAN, LDA, PBE0, ωB97M-V, Hartree–Fock, MP2 and CCSD(T) (1 atoms): 282 s on 16 vCPUs (AMD EPYC).", "all-electron r²SCAN single points without spin in PySCF, of the pair and its atoms (2 atoms): 229 s on 16 vCPUs (AMD EPYC)."]}